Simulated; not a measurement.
{"material": "amorphous Ta₆₈Y₁₇Hf₁₅ oxide", "family": "amorphous high-κ oxides", "design": {"base": "Ta", "second": "Hf", "second_percent": 15, "third": "Y", "third_percent": 17, "fourth": null, "fourth_percent": 0, "nitrogen": 0}, "nominal_atomic_percent": {"Hf": 4.61, "O": 69.28, "Ta": 20.89, "Y": 5.22}, "method": "One cell of this glass, which learned potentials quenched from the melt and DFT then relaxed. One cell's values scatter about the glass's. Springs kept the hot anions from pairing. So fast a quench leaves more disorder than a real glass has, and the composition may really crystallise or unmix. VASP then calculated the cells in r²SCAN+rVV10 at one k-point, without spin. A cell counts as relaxed if no force is over 0.15 eV/Å. A learned potential proposes how the ions follow a strain or a field, and directions in which it slides are pinned. That can leave one cell's modulus a fifth too high. The moduli are Voigt's averages, an upper bound. Neighbours are counted within 1.32 times the cation's usual distance to its three nearest anions, and their means are over the cations. The mean bond length averages each kind of bond's median. The formation energy is from the elements' crystals and molecules, whose runs had their own cutoff and k-meshes, with no correction. The electrons' responses are plain r²SCAN's. The spectrum is of independent electrons on a finer mesh, with the empty bands raised by HSE06's shift. Tauc's line is fitted where α is 30,000 to 200,000 per cm, and no gap is given where it ends well below the cells' lowest transitions. The index is at 633 nm, from ε∞ in a finite field, with that spectrum's dispersion.", "check_against_measurements": {"summary": "Against measurements on dense films and bulk glasses of oxides and oxynitrides, this method's mean error, and its root-mean-square error in a change, were: density 1% low and 5% (45 cases); Young's modulus 18% low and 21% (29 cases); index 1% high and 3% (34 cases); dielectric constant κ 3% low and 37% (76 cases); Tauc gap 13% low and 23% (31 cases, and 1 with no value). Over amorphous materials of all sorts, they were 1% high and 2% for 50 bond lengths, and 1% high and 13% for 53 coordination numbers. No formation energy or thermal conductivity was compared.", "properties": {"density": {"bar": "met", "least_change_taken_as_resolved": "12%"}, "Young's modulus": {"bar": "missed, with an error in a change of 21% (23% among films), against a bar of 11% and 64% for predicting no change", "least_change_taken_as_resolved": "26%"}, "refractive index": {"bar": "missed, with an error in a change of 4.1% among films, against a bar of 3.5% and 19% for predicting no change", "least_change_taken_as_resolved": "7%"}, "dielectric constant κ": {"bar": "missed, with an error in a change of 37% (45% among films), against a bar of 15% and 90% for predicting no change", "least_change_taken_as_resolved": "57%"}, "Tauc gap": {"bar": "missed, with an error in a change of 23%, against a bar of 9% and 39% for predicting no change", "least_change_taken_as_resolved": "26%"}, "mean bond length": {"bar": "missed, with an error in a change of 2.7% among films, against a bar of 2% and 22% for predicting no change", "least_change_taken_as_resolved": "4%"}, "mean coordination number": {"bar": "missed, with an error in a change of 13% (15% among films), against a bar of 10% and 69% for predicting no change", "least_change_taken_as_resolved": "17%"}}}, "atoms_in_the_cell": {"Hf": 5, "O": 70, "Ta": 21, "Y": 5}, "density_g_per_cm3": 7.386, "youngs_modulus_gpa": 84.979, "mean_coordination": 5.774, "mean_bond_length_angstrom": 2.038, "formation_energy_ev_per_atom": -3.263, "bulk_modulus_gpa": 75.822, "shear_modulus_gpa": 32.356, "failures": [], "structure_from_the_learned_potential": {"cubic_cell_side_angstrom": 11.225, "positions_angstrom": {"Hf": [[9.91, 8.786, 1.716], [5.906, 5.008, 10.493], [1.55, 7.088, 9.524], [3.98, 9.98, 2.415], [8.313, 4.479, 3.621]], "O": [[6.502, 10.969, 8.855], [7.999, 6.412, 4.67], [8.874, 2.391, 7.592], [6.371, 9.702, 11.143], [0.376, 7.804, 2.499], [3.902, 11.145, 0.719], [3.672, 2.016, 4.94], [2.667, 2.718, 7.82], [8.091, 10.732, 6.872], [10.472, 9.974, 7.325], [1.859, 10.025, 1.578], [1.291, 0.587, 10.499], [4.395, 4.559, 6.56], [9.24, 10.014, 0.329], [3.966, 7.505, 6.523], [9.543, 0.652, 5.332], [0.538, 1.453, 4.126], [11.222, 2.879, 9.355], [9.197, 2.711, 3.221], [4.219, 4.658, 9.434], [10.889, 1.448, 1.415], [3.161, 10.812, 7.342], [0.629, 3.772, 6.135], [4.4, 1.664, 9.572], [6.855, 5.757, 2.56], [1.356, 6.298, 0.124], [9.288, 0.387, 9.223], [1.337, 8.944, 10.345], [10.548, 6.932, 5.925], [2.917, 8.264, 3.237], [2.651, 10.672, 3.935], [6.38, 3.547, 3.816], [0.331, 1.267, 7.205], [7.239, 1.035, 0.046], [8.028, 7.57, 7.24], [5.208, 0.351, 2.921], [4.508, 2.781, 2.321], [10.881, 7.514, 8.657], [0.82, 9.152, 5.279], [7.927, 5.036, 9.937], [4.525, 5.571, 0.868], [1.835, 8.413, 7.691], [2.127, 2.972, 0.341], [6.313, 3.431, 8.951], [8.484, 0.003, 3.114], [7.296, 4.83, 6.886], [5.504, 6.887, 4.719], [5.192, 1.794, 7.142], [3.519, 7.536, 9.351], [9.956, 7.09, 0.404], [3.84, 8.468, 0.698], [6.603, 1.111, 5.038], [5.608, 8.802, 2.722], [6.366, 6.968, 10.732], [8.115, 9.086, 9.217], [6.235, 3.696, 0.703], [10.822, 10.255, 2.936], [9.446, 4.503, 5.286], [9.852, 5.449, 2.765], [9.535, 5.243, 8.031], [1.205, 5.206, 2.51], [5.635, 8.309, 8.599], [10.714, 4.045, 0.415], [3.981, 5.303, 3.454], [2.129, 6.128, 5.212], [1.435, 5.295, 8.467], [3.929, 10.033, 9.596], [7.259, 9.178, 5.015], [8.378, 8.178, 2.65], [5.335, 9.926, 6.916]], "Ta": [[3.789, 8.827, 7.785], [7.984, 10.823, 10.417], [6.812, 7.785, 3.677], [4.462, 3.389, 8.084], [1.274, 9.32, 3.449], [3.945, 5.97, 5.359], [5.189, 8.443, 10.573], [10.247, 1.13, 3.159], [0.553, 2.336, 11.156], [7.875, 11.036, 4.841], [2.32, 10.366, 10.994], [0.1, 8.418, 6.96], [7.094, 9.256, 7.589], [1.001, 3.599, 7.909], [4.791, 0.349, 8.245], [8.082, 3.939, 8.294], [11.048, 5.62, 1.256], [8.819, 6.04, 6.314], [5.359, 4.582, 2.283], [9.825, 0.678, 7.398], [5.179, 1.91, 3.953]], "Y": [[2.813, 6.614, 1.829], [1.998, 0.831, 5.652], [5.205, 1.62, 0.476], [0.294, 5.205, 4.543], [8.915, 7.041, 9.656]]}}, "structure_relaxed_by_dft": {"cubic_cell_side_angstrom": 11.205, "positions_angstrom": {"Hf": [[9.922, 8.761, 1.698], [5.904, 5.011, 10.48], [1.559, 7.053, 9.49], [3.982, 9.964, 2.414], [8.298, 4.479, 3.615]], "O": [[6.506, 10.967, 8.831], [7.977, 6.384, 4.677], [8.823, 2.358, 7.54], [6.354, 9.712, 11.118], [0.408, 7.78, 2.484], [3.897, 11.127, 0.723], [3.667, 2.03, 4.948], [2.641, 2.711, 7.854], [8.075, 10.719, 6.858], [10.461, 9.956, 7.324], [1.854, 10.011, 1.585], [1.273, 0.57, 10.473], [4.356, 4.563, 6.562], [9.223, 9.998, 0.337], [3.975, 7.497, 6.521], [9.549, 0.604, 5.303], [0.54, 1.45, 4.102], [11.139, 2.85, 9.331], [9.177, 2.71, 3.218], [4.206, 4.694, 9.43], [10.852, 1.436, 1.4], [3.152, 10.8, 7.323], [0.68, 3.742, 6.078], [4.399, 1.672, 9.573], [6.832, 5.776, 2.561], [1.359, 6.28, 0.112], [9.282, 0.381, 9.202], [1.337, 8.906, 10.334], [10.523, 6.916, 5.912], [2.929, 8.26, 3.243], [2.647, 10.662, 3.933], [6.372, 3.549, 3.812], [0.326, 1.302, 7.185], [7.261, 1.067, 0.048], [8.032, 7.547, 7.246], [5.216, 0.343, 2.931], [4.498, 2.775, 2.328], [10.866, 7.476, 8.647], [0.809, 9.147, 5.283], [7.926, 5.03, 9.931], [4.529, 5.591, 0.869], [1.84, 8.386, 7.681], [2.107, 2.985, 0.297], [6.29, 3.444, 8.955], [8.443, 0.019, 3.085], [7.287, 4.816, 6.899], [5.477, 6.88, 4.698], [5.185, 1.824, 7.139], [3.527, 7.532, 9.341], [9.94, 7.079, 0.401], [3.817, 8.472, 0.696], [6.603, 1.122, 5.054], [5.61, 8.773, 2.69], [6.379, 6.972, 10.701], [8.115, 9.075, 9.205], [6.224, 3.695, 0.709], [10.798, 10.228, 2.933], [9.443, 4.48, 5.27], [9.829, 5.444, 2.749], [9.553, 5.182, 8.007], [1.211, 5.175, 2.492], [5.635, 8.31, 8.589], [10.669, 4.027, 0.403], [3.955, 5.292, 3.449], [2.1, 6.165, 5.2], [1.42, 5.257, 8.449], [3.932, 10.022, 9.576], [7.247, 9.139, 5.006], [8.401, 8.164, 2.66], [5.327, 9.93, 6.913]], "Ta": [[3.782, 8.829, 7.772], [7.974, 10.813, 10.399], [6.808, 7.734, 3.641], [4.429, 3.399, 8.097], [1.278, 9.311, 3.454], [3.916, 5.975, 5.353], [5.176, 8.432, 10.559], [10.213, 1.117, 3.149], [0.531, 2.324, 11.119], [7.853, 10.995, 4.822], [2.316, 10.338, 10.975], [0.101, 8.392, 6.952], [7.091, 9.235, 7.581], [0.955, 3.561, 7.877], [4.785, 0.364, 8.226], [8.073, 3.904, 8.306], [11.031, 5.601, 1.239], [8.814, 6.003, 6.32], [5.332, 4.573, 2.287], [9.799, 0.668, 7.371], [5.182, 1.906, 3.968]], "Y": [[2.795, 6.615, 1.828], [1.981, 0.851, 5.632], [5.219, 1.605, 0.497], [0.301, 5.182, 4.511], [8.895, 7.032, 9.646]]}}, "run_times": ["melt and quench on the learned potential PET-MAD-S 1.6 (with VASP's single points, to correct its pressure), 5 runs (97 to 101 atoms): 7,321 to 9,645 s each on 4 vCPUs (AMD EPYC).", "r²SCAN+rVV10 relaxation in VASP, 6 runs (97 to 101 atoms): 320 to 2,287 s each on 16 vCPUs (AMD EPYC, Intel Xeon).", "r²SCAN response to a field in VASP, 4 runs (97 to 101 atoms): 1,251 to 3,174 s each on 16 vCPUs (AMD EPYC, Intel Xeon).", "r²SCAN+rVV10 force constants in VASP, 4 runs (97 to 101 atoms): 502 to 925 s each on 16 vCPUs (AMD EPYC, Intel Xeon).", "r²SCAN+rVV10 elastic constants in VASP, 5 runs (98 to 101 atoms): 857 to 1,322 s each on 16 vCPUs (AMD EPYC, Intel Xeon).", "HSE06 levels in VASP, 4 runs (97 to 101 atoms): 207 to 482 s each on 16 vCPUs (AMD EPYC).", "r²SCAN optical spectrum in VASP, 4 runs (97 to 101 atoms): 630 to 1,176 s each on 16 vCPUs (AMD EPYC, Intel Xeon).", "r²SCAN+rVV10 elastic constants in VASP, with no result: 1,196 s on 16 vCPUs (AMD EPYC).", "melt and quench on the learned potential PET-MAD-S 1.6 (101 atoms): 5,703 s on 4 vCPUs (Intel Xeon)."]}